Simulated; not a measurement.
{"formula": "Nb2V3Rh", "space_group": "P6_3/mmc", "property": "optical response and colour of a metal", "method": {"name": "r²SCAN", "program": "dft", "known_error": "In our tests on 21 metals, its reflectance near 633 nm missed the measured one by 4 percentage points in the median, but by 19 to 28 in copper, TiN and AuAl₂, and in an earlier test by 38 in VN."}, "notes": ["The spectrum is that of independent particles, without local fields or spin–orbit coupling. The free electrons' damping isn't calculated, but taken as 0.1 eV. The transitions between bands are smeared by 0.1 eV, and their lifetimes, which would smooth peaks and dips, are left out.", "A reflectance is a flat surface's at normal incidence, and the colour is that of its mirror reflection in daylight. They and ε are means over polarisations. The film is free-standing and has that mean ε, and the sunlight is AM1.5G. The sphere is far smaller than the wavelength, and a value for a range is a mean over photon energy.", "The lowest plasmon is taken as the first energy at which ε₁ rises through zero with an ε₂ under 2, or under 5 if that zero is sharp. The strongest peak of energy loss can lie far higher. Over 8 eV ε₁ often grazes zero, so the plasmon can be many eV wide, and another zero could have counted. Its energy hasn't been tested against measurement."], "structure": {"cell": {"a": 5.008, "c": 8.356}, "sites": [["Nb", "4f", "1/3", "2/3", 0.0565], ["V", "6h", 0.8283, 0.6566, 0.25], ["Rh", "2a", 0, 0, 0]], "relaxed_in": "r²SCAN", "starting_structure": "a guess, made by putting other elements into another crystal's structure, and relaxing or resizing it with learned potentials"}, "values": {"unscreened_plasma_energy_of_free_electrons_eV": 3.01, "least_unscreened_plasma_energy_over_polarisations_eV": 2.51, "polarisation_of_plasmon_and_onset": "along c", "lowest_plasmon_eV": 10.1, "interband_onset_eV": null, "reflectance_percent": {"450 nm": 59, "550 nm": 62, "633 nm": 61, "650 nm": 61}, "permittivity_at_633_nm": {"ε1": 1.8, "ε2": 33}, "interband_ε2": {"0.5 eV": 99, "0.75 eV": 60, "1 eV": 47, "1.25 eV": 45, "1.5 eV": 38, "2 eV": 33, "3 eV": 18, "5 eV": 12}, "colour_CIELAB": {"L*": 83, "a*": -1, "b*": 2, "C*": 2}, "sunlight_absorbed_by_an_opaque_piece_percent": 37, "daylight_through_a_10_nm_film_percent": 13, "width_of_hyperbolic_range_eV": 0.0, "absorption_of_a_small_sphere_in_water_um2_per_um3": {"400 to 700 nm": 10, "700 to 1350 nm": 3.4}, "mean_interband_ε2_from_800_to_2500_nm": 53}, "ground_state": {"method": "r²SCAN", "program": "dft", "energy_above_hull_meV_per_atom": 0, "magnetic_order": "none"}, "notes_on_the_results": {"notes": ["The free electrons' plasma energy is 3.01 eV (2.5 across c and 3.8 along c). The plasmon is given for light polarised along c, where the crystal conducts best. That polarisation's ε₁ first rises through zero at 0.84 eV, but with an ε₂ of 39 that is too damped to count as a plasmon. The lowest zero that is sharp, or has little loss, is the plasmon at 10.10 eV.", "Up to 8 eV, the mean ε₂ of the transitions between bands has a local peak of 23 at 4.3 eV. For light polarised along c, the ε₂ of the transitions between bands is already over 1 at 0.3 eV, the lowest energy that is looked at, so no onset is given. A clear window, in which it stays under 1 just above the plasmon, is looked for only where the plasmon lies under 5 eV.", "At 633 nm, by axis, ε is −0.76 + 34i across c and 6.9 + 32i along c. Depending on the polarisation, it reflects 62% across c and 58% along c, a contrast of 4 points.", "The absorption of a small sphere of it in water has no strong, clear peak between 0.5 and 5 eV, but rises to 34 μm² per μm³ by 5 eV. The sphere's plasmon needs ε₁ near −3.5 and a small ε₂.", "From 2.05 eV to 2.39 eV, ε₁ is negative for one polarisation and positive for another, and that is the widest of several such stretches. But to count as hyperbolic it has to be larger in size than ε₂ in both, and no such range is 0.05 eV wide. Within that stretch it comes nearest at 2.20 eV, where ε is −2.0 + 32i across c and 2.1 + 32i along c."]}, "run_times": {"this_property": ["r²SCAN single point with independent-particle optics (12 atoms, 486 k-points, 200 bands, k·p interpolation between the k-points): 2.2 min on 4 vCPUs (AMD EPYC)."]}}